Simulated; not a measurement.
{"formula": "La4CoRh", "space_group": "C2/m", "property": "plasma frequency and Fermi velocity", "method": {"name": "r²SCAN", "program": "The DFT code and BoltzTraP2 26.3.1", "known_error": "In our tests on 28 metals, its plasma frequencies missed the measured ones by 13% in the median and were mostly too high, most of all in the magnets Fe and FeSn, at 1.7 and 2.6 times the measured."}, "notes": ["BoltzTraP2 interpolated the bands from 853 irreducible k-points. The sums over the Fermi surface are at 300 K, without spin–orbit coupling. The plasma frequency is Drude's, unscreened. All electrons are taken to have one mean free path λ, which isn't calculated. Correlations that make electrons heavier are left out.", "These are the figures of the magnetic order that is given, and can change much with that order.", "The remaining notes are on the crystal's structure and ground state.", "r²SCAN puts the magnetic metals Cr, Fe and Co too low in energy beside many of their compounds, so one that has been made can seem unstable, most of all where that element is among its competing phases."], "caution": "The crystal's structure or ground state is in some doubt; see the notes after the results.", "structure": {"cell": {"a": 12.442, "b": 4.2, "c": 7.253, "beta": 101.31}, "sites": [["La", "4i", 0.1203, 0, 0.3639], ["La", "4i", 0.3816, 0, 0.1177], ["Co", "2a", 0, 0, 0], ["Rh", "2d", 0, 0.5, 0.5]], "relaxed_in": "r²SCAN", "starting_structure": "a calculated one from the Alexandria database"}, "values": {"plasma_frequency_eV": 3.32, "rms_fermi_velocity_1e5_m_per_s": 3.73, "resistivity_times_mean_free_path_1e-16_ohm_m2": 17.7, "lowest_plasma_frequency_eV": 2.8, "highest_plasma_frequency_eV": 3.64, "resistivity_times_mean_free_path_along_best_axis_1e-16_ohm_m2": 15.0, "resistivity_times_mean_free_path_along_worst_axis_1e-16_ohm_m2": 24.4, "spin_polarisation_of_current_percent": 9}, "ground_state": {"method": "r²SCAN", "program": "dft", "energy_above_hull_meV_per_atom": 62, "magnetic_order": "ferromagnetic"}, "notes_on_the_results": {"notes": ["The plasma frequency is 3.64 eV along b, 3.48 along c and 2.80 normal to the bc plane, with a root mean square of 3.32.", "The resistivity times λ is 15.0 × 10⁻¹⁶ Ω m² along b, 16.2 along c and 24.4 normal to the bc plane, with a harmonic mean of 17.7.", "The mean plasma frequency is 2.45 eV for the majority spin and 2.24 eV for the minority spin, which add in squares. In these sums the two spins have 0.49 and 0.44 states per eV and atom, with root-mean-square velocities of 3.80 and 3.66 × 10⁵ m/s. With one relaxation time, the current's spin polarisation is 9%, in favour of the majority spin.", "The remaining notes are on the crystal's structure and ground state.", "DFT often gives a metal weak moments that the real one lacks, so this one's may not be real."]}, "run_times": {"this_property": ["r²SCAN single point with band energies, 5 runs (6 atoms, 560 k-points, spin-polarised): from 49 s (bands at 121 k-points) to 75 s (bands at 853 k-points) on 16 vCPUs (AMD EPYC), summing to 5.2 min.", "BoltzTraP2, band interpolation and Boltzmann transport, 3 runs (6 atoms, 10 bands): from 4 s (121 irreducible k-points) to 6 s (853 irreducible k-points) on 4 vCPUs (AMD EPYC), summing to 15 s.", "Together these used 83 vCPU-minutes."]}}